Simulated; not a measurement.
{"formula": "Ni7AlAs2Te2", "space_group": "I4/mmm", "property": "orbital make-up of the electronic states", "method": {"name": "r²SCAN, with Löwdin's projections of the states", "program": "our DFT code", "known_error": "In our tests on 61 crystals, our DFT code and VASP agreed within 0.05 eV on a centre and 1 point on a share nine times in ten, but another choice of orbitals often changes a share by 10 to 60% of itself, and typically moves a centre by 0.1 eV, or by 0.3 for an early metal's d and 0.7 for a metal's p."}, "notes": ["Our DFT code projects the states on free atoms' orbitals, made orthogonal by Löwdin's method, and our own script averages over energy, so counts and shares are approximate.", "A shell's centre is the mean energy of the middle 80% of its filled states, over all its element's atoms, and its marks are the means around their 10% and 90% points. Its count includes its share of the bonds, so a formally empty shell has one too.", "Energies are from the Fermi level, and states are counted down to −12 eV, or −17 for Al 3p, As 4s, As 4p, Te 5s and Te 5p. A shell may have gaps between its marks, so its centre is a mean and needn't be a level. Weight in a distant band can pull a mark far out, and the centre too.", "Densities of states are of both spins, and are converged to about 5%, except beside narrow peaks and in dips. Those at the Fermi level are averaged over about 0.1 eV, so beside a steep edge they take in its tail.", "The rest of the states lies in shells that aren't named, such as most elements' outer s, or in no orbital, as between the atoms. Most metals' empty p shells aren't projected on, so their neighbours' counts and shares take in part of that weight.", "These states are calculated without spin–orbit coupling, which would split Te 5p."], "structure": {"cell": {"a": 3.65, "c": 27.405}, "sites": [["Ni", "2a", 0, 0, 0], ["Ni", "4e", 0, 0, 0.1988], ["Ni", "8g", 0, 0.5, 0.0624], ["Al", "2b", 0, 0, 0.5], ["As", "4e", 0, 0, 0.1136], ["Te", "4e", 0, 0, 0.2926]], "relaxed_in": "r²SCAN", "starting_structure": "a calculated one from the Alexandria database"}, "values": {"filled_shells": {"Ni 3d": {"electrons_per_atom": 8.9, "centre_eV": -2.1, "lower_mark_eV": -3.9, "upper_mark_eV": -0.8}, "Al 3p": {"electrons_per_atom": 2.5, "centre_eV": -4.01, "lower_mark_eV": -6.8, "upper_mark_eV": -1.5}, "As 4s": {"electrons_per_atom": 1.7, "centre_eV": -11.52, "lower_mark_eV": -12.5, "upper_mark_eV": -6.2}, "As 4p": {"electrons_per_atom": 3.7, "centre_eV": -3.81, "lower_mark_eV": -6.0, "upper_mark_eV": -1.0}, "Te 5s": {"electrons_per_atom": 1.9, "centre_eV": -12.05, "lower_mark_eV": -13.6, "upper_mark_eV": -7.1}, "Te 5p": {"electrons_per_atom": 4.2, "centre_eV": -4.12, "lower_mark_eV": -6.6, "upper_mark_eV": -1.0}}, "states_at_the_fermi_level_per_eV_per_atom": 0.32, "mean_states_per_eV_per_atom_in_ranges_from_the_fermi_level": {"−1.5 to 0 eV": 1.2, "−0.3 to 0 eV": 0.36, "0 to 0.3 eV": 0.38, "0 to 1.5 eV": 0.47}, "shares_at_the_fermi_level_percent": {"Ni 3d": 50, "Te 5p": 24, "As 4p": 13, "Al 3p": 3, "Te 5s": 2, "As 4s": 1, "the rest": 8}, "states_at_the_fermi_level_per_eV_per_atom_of_its_element": {"Ni 3d": 0.28, "Al 3p": 0.11, "As 4s": 0.013, "As 4p": 0.24, "Te 5s": 0.031, "Te 5p": 0.46}}, "ground_state": {"method": "r²SCAN", "program": "our DFT code", "energy_above_hull_meV_per_atom": 49, "magnetic_order": "none"}, "notes_on_the_results": {"notes": ["Within 1.5 eV of the Fermi level the density of states, per eV and atom and averaged over about 0.1 eV, is highest (2.27) at the lower end of that range. Within 1.5 eV of the Fermi level it is lowest (0.32) at the Fermi level."]}, "run_times": {"this_property": ["Our DFT code, r²SCAN single point with density of states (12 atoms, 10×10×10 k-mesh, 18×18×18 k-mesh for the density of states): 59 s on 16 vCPUs (AMD EPYC)."]}}